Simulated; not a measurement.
{"formula": "C14H26N4O8S", "space_group": "P1", "property": "relaxed structure and formation energy", "method": {"name": "r²SCAN+rVV10", "program": "dft", "known_error": "On molecular and organic crystals with hydrogen in our tests, none with a Hubbard U, it put 14 formation energies 0.1 eV per atom below their measured enthalpies, and made volumes 5% too small, on average. Its competing phases and elements may have used any of our builds. Put on one zero, their energies agreed within 0.13 meV per atom in nine of ten, but about one magnetic run in fifty ended in another state."}, "notes": ["The hull is built from a list of measured and predicted phases of these elements, in the same method. Most of those were relaxed by a learned potential and then loosely by DFT, which in a few left the potential's cell as it was.", "The formation energy leaves out zero-point energy, which matters with so much hydrogen, and in our tests those of compounds rich in N–H bonds lay 0.06 to 0.19 eV per atom below their measured enthalpies.", "The cohesive energy is relative to free atoms, and not to free molecules.", "An organic compound can lie far above the hull and still keep, since its bonds change only over high barriers.", "The groups are judged by their atoms' distances, and leave out bonds to metals.", "A label such as C1 counts that element's sites, in the structure's order.", "The formation energy is relative to graphite, H₂ molecules, O₂ molecules, N₂ molecules and orthorhombic S₈.", "Our list of phases has no other structure of this formula, so none was compared.", "In a crystal of molecules, the gap in r²SCAN+rVV10 was typically 35 to 45% narrower than by G₀W₀ in our tests."], "caution": "Some of these results are doubtful; see the notes after them.", "values": {"formation_energy_eV_per_atom": -0.411, "energy_above_hull_meV_per_atom": 183, "cohesive_energy_eV_per_atom": 4.44, "band_gap_eV": 4.99, "gap_is_direct": false, "least_direct_gap_eV": 5.02, "density_g_per_cm3": 1.47, "volume_Å3_per_atom": 8.72, "magnetic_order": "none", "covalent_groups_of_non_metals_per_formula_unit": {"C14H26N4O8S": 1}, "dimensions_of_bonding": 0, "is_polar": true, "nearest_neighbours_Å": {"H–N": 1.02, "C–H": 1.08, "C–O": 1.21, "O–S": 1.43}, "neighbours": {"C1 and C7": "1 O at 1.23 to 1.24 Å, 1 N at 1.34 Å (O–C–N 124°) and 1 C at 1.53 Å", "C2, C9, C11 and C13": "1 H at 1.09 to 1.10 Å, 1 N at 1.44 to 1.47 Å and 2 C at 1.52 to 1.53 Å", "C3, C8, C12 and C14": "3 H at 1.09 Å and 1 C at 1.52 to 1.53 Å", "C4 and C10": "2 O at 1.21 to 1.34 Å (125° apart) and 1 C at 1.52 to 1.53 Å", "C5 and C6": "3 H at 1.08 to 1.09 Å and 1 O at 1.44 Å", "H1, H18 and H26": "1 N at 1.02 Å, facing 1 O at 1.77 to 1.97 Å (N–H···O 163 to 168°)", "H2, H3, H4, H5, H6, H7, H9, H10, H11, H12, H13, H14, H15, H16, H17, H19, H20, H21, H22, H23, H24 and H25": "1 C at 1.08 to 1.10 Å", "H8": "1 N at 1.02 Å, facing 1 O at 2.45 Å (N–H···O 159°)", "O1, O3, O5 and O8": "1 C at 1.21 to 1.24 Å", "O2 and O6": "2 C at 1.33 to 1.44 Å (116 to 117° apart)", "O4 and O7": "1 S at 1.43 to 1.44 Å", "N1 and N3": "1 H at 1.02 Å, 1 C at 1.45 to 1.47 Å and 1 S at 1.62 to 1.63 Å (C–N–S 119 to 121°)", "N2 and N4": "1 H at 1.02 Å and 2 C at 1.34 to 1.45 Å (C–N–C 123°)", "S": "2 O at 1.43 and 1.44 Å (121° apart) and 2 N at 1.62 and 1.63 Å"}, "lowest_mixture_of_other_formulas": [{"formula": "(NH4)2CO3·H2O", "space_group": "Pnma", "share_of_atoms": 0.321, "formation_energy_eV_per_atom": -0.855, "structure_is_from": "OQMD"}, {"formula": "C", "share_of_atoms": 0.245}, {"formula": "H2O", "space_group": "R-3", "share_of_atoms": 0.226, "formation_energy_eV_per_atom": -1.067, "structure_is_from": "the Materials Project"}, {"formula": "(NH4)2S", "space_group": "Fm-3m", "share_of_atoms": 0.207, "formation_energy_eV_per_atom": -0.377, "structure_is_from": "OQMD"}], "energy_above_that_mixture_meV_per_atom": 183}, "structure": {"cell": {"a": 4.972, "b": 9.455, "c": 11.029, "alpha": 115.29, "beta": 92.39, "gamma": 97.24}, "sites": [["C", "1a", 0, 0, 0], ["C", "1a", -0.0601, 0.2407, -0.0216], ["C", "1a", 0.1417, 0.2429, 0.6252], ["C", "1a", 0.1053, 0.3651, 0.1084], ["C", "1a", 0.3865, 0.6137, 0.2019], ["C", "1a", 0.5761, 0.2113, 0.3204], ["C", "1a", 0.6834, 0.9197, 0.6487], ["C", "1a", 0.7568, 0.6382, 0.5205], ["C", "1a", 0.7518, 0.7726, 0.6607], ["C", "1a", 0.7164, 0.0961, 0.461], ["C", "1a", 0.8648, 0.1405, 0.5992], ["C", "1a", 0.7029, 0.3068, 0.9411], ["C", "1a", 0.8659, 0.8709, 0.0366], ["C", "1a", 1.0213, 0.8871, 0.1647], ["H", "1a", 0.0519, 0.6808, 0.9005], ["H", "1a", 0.121, 0.3498, 0.614], ["H", "1a", 0.2297, 0.8671, 0.1464], ["H", "1a", 0.2323, 0.278, 0.7276], ["H", "1a", 0.079, 0.2098, 0.8999], ["H", "1a", 0.2747, 0.6726, 0.2878], ["H", "1a", 0.2789, 0.1777, 0.5549], ["H", "1a", 0.4359, 0.818, 0.7861], ["H", "1a", 0.5521, 0.0929, 0.2379], ["H", "1a", 0.471, 0.6967, 0.1644], ["H", "1a", 0.3774, 0.2403, 0.3518], ["H", "1a", 0.5556, 0.606, 0.464], ["H", "1a", 0.5469, 0.5629, 0.2322], ["H", "1a", 0.6526, 0.8839, 0.0519], ["H", "1a", 0.6791, 0.2985, 0.2914], ["H", "1a", 0.73, 0.2094, 0.6696], ["H", "1a", 0.5769, 0.3466, 1.0241], ["H", "1a", 0.638, 0.0826, 1.0081], ["H", "1a", 0.8109, 0.5347, 0.5295], ["H", "1a", 0.5771, 0.2146, 0.8526], ["H", "1a", 0.9069, 0.6753, 0.4661], ["H", "1a", 0.924, 0.8011, 0.1971], ["H", "1a", 0.9549, 0.8035, 0.7171], ["H", "1a", 1.0292, 1.006, 0.2455], ["H", "1a", 0.777, 0.407, 0.9208], ["H", "1a", 1.0791, 0.9697, 0.6181], ["O", "1a", 0.1407, 0.3522, 0.2121], ["O", "1a", 0.2068, 0.4917, 0.091], ["O", "1a", 0.2421, 0.0086, 0.9778], ["O", "1a", 0.374, 0.618, 0.8836], ["O", "1a", 0.4536, 0.9568, 0.664], ["O", "1a", 0.7461, 0.2214, 0.4336], ["O", "1a", 0.6957, 0.4831, 0.72], ["O", "1a", 0.5808, 0.969, 0.3894], ["N", "1a", 0.5431, 0.7296, 0.7343], ["N", "1a", 0.8906, 0.0015, 0.6202], ["N", "1a", 0.8676, 0.7142, 0.9283], ["N", "1a", 0.8383, 0.1004, -0.0056], ["S", "1a", 0.6107, 0.6251, 0.8141]], "relaxed_in": "r²SCAN+rVV10", "before_relaxation": {"source": "a measured one from the Crystallography Open Database", "space_group": "P1", "cell": {"a": 4.912, "b": 9.373, "c": 12.351, "alpha": 110.32, "beta": 90.31, "gamma": 100.23}, "sites": [["C", "1a", 0, 0, 0], ["C", "1a", 0.0005, 0.2613, 0.0052], ["C", "1a", 0.0638, 0.2533, 0.6219], ["C", "1a", 0.0852, 0.3626, 0.129], ["C", "1a", 0.3296, 0.6014, 0.2549], ["C", "1a", 0.4981, 0.1517, 0.3272], ["C", "1a", 0.6181, 0.9135, 0.6527], ["C", "1a", 0.6635, 0.6405, 0.5484], ["C", "1a", 0.6848, 0.768, 0.6672], ["C", "1a", 0.6949, 0.0786, 0.4715], ["C", "1a", 0.7952, 0.1362, 0.5979], ["C", "1a", 0.8172, 0.3316, 0.9477], ["C", "1a", 0.8261, 0.851, 0.0059], ["C", "1a", 0.9235, 0.8173, 0.1089], ["H", "1a", 0.0099, 0.7042, 0.8793], ["H", "1a", 0.0354, 0.34, 0.6018], ["H", "1a", 0.1116, 0.8019, 0.1015], ["H", "1a", 0.1231, 0.2882, 0.7025], ["H", "1a", 0.1687, 0.2503, 0.9632], ["H", "1a", 0.1783, 0.6014, 0.3038], ["H", "1a", 0.2034, 0.2059, 0.5764], ["H", "1a", 0.3344, 0.753, 0.7526], ["H", "1a", 0.3499, 0.0631, 0.3073], ["H", "1a", 0.3873, 0.7033, 0.2521], ["H", "1a", 0.4289, 0.2383, 0.321], ["H", "1a", 0.4786, 0.6183, 0.5134], ["H", "1a", 0.4819, 0.5719, 0.2855], ["H", "1a", 0.6317, 0.8623, 0.0124], ["H", "1a", 0.6421, 0.1287, 0.2753], ["H", "1a", 0.6544, 0.1868, 0.6439], ["H", "1a", 0.6623, 0.3552, 0.9931], ["H", "1a", 0.6842, 0.0879, 0.997], ["H", "1a", 0.7058, 0.5486, 0.5569], ["H", "1a", 0.7511, 0.2592, 0.8717], ["H", "1a", 0.7927, 0.6743, 0.5002], ["H", "1a", 0.8071, 0.7254, 0.1124], ["H", "1a", 0.8746, 0.7911, 0.702], ["H", "1a", 0.914, 0.9031, 0.1785], ["H", "1a", 0.9216, 0.4249, 0.9416], ["H", "1a", 0.9942, 0.9899, 0.6382], ["O", "1a", 0.0189, 0.3283, 0.2102], ["O", "1a", 0.2411, 0.4925, 0.1396], ["O", "1a", 0.2502, 0.0136, 0.9954], ["O", "1a", 0.3487, 0.6022, 0.8843], ["O", "1a", 0.3818, 0.9377, 0.6588], ["O", "1a", 0.6097, 0.1897, 0.446], ["O", "1a", 0.6677, 0.4886, 0.7395], ["O", "1a", 0.6978, 0.9539, 0.4031], ["N", "1a", 0.4922, 0.7243, 0.7448], ["N", "1a", 0.8296, 0.0068, 0.6316], ["N", "1a", 0.849, 0.7241, 0.8986], ["N", "1a", 0.8625, 0.1084, 0.0001], ["S", "1a", 0.5783, 0.6213, 0.8162]]}}, "measured": ["The calculation began from the structure of COD 7218261 (Gopinath et al., CrystEngComm, 2014, doi:10.1039/C4CE01938E)."], "notes_on_the_results": {"notes": ["DFT reaches this structure both by itself and after a learned potential has taken the relaxation's first steps. No distortion of lower symmetry was looked for, except any that an order of spins or orbitals brings, so the crystal may be unstable against one.", "The crystal's relaxation moved far from the starting structure.", "Its volume ends 12% smaller and its cell's c ends 11% shorter than in the measured structure from which it began. The calculation leaves out thermal and zero-point expansion.", "The strongest bonds, judged by their lengths, form separate C₁₄H₂₆O₈N₄S groups, and the shortest contact between those is H–O at 1.77 Å. Between atoms other than H it is O–N at 2.78 Å.", "No moments survive from a start with parallel spins.", "The band gap is indirect, from the zone-boundary point k = (0.5, −0.5, 0) to a point near k = (0.05, 0.33, −0.5). The least direct gap lies at a point near k = (0.05, 0.44, −0.55). Here k is in the reciprocal axes of the conventional cell."]}, "run_times": {"relaxation_and_ground_state": ["The learned potential PET-MAD, first guess at the structure, which DFT may not use (53 atoms): 51 s on 4 vCPUs (Intel Xeon).", "r²SCAN+rVV10 single point, 2 runs (53 atoms, 24 k-points, spin-polarised): 28 to 34 s each on 16 vCPUs (Intel Xeon).", "r²SCAN+rVV10 relaxation, 5 runs (53 atoms): from 25 s (24 k-points, 2 steps) to 2.5 min (24 k-points, 25 steps) on 16 vCPUs (Intel Xeon), summing to 5.8 min.", "r²SCAN+rVV10 single point with band energies, 3 runs (53 atoms, 24 k-points): from 26 s (bands at 15 k-points) to 72 s (bands at 115 k-points) on 16 vCPUs (Intel Xeon), summing to 2.4 min.", "Together these used 2.5 vCPU-hours."]}}